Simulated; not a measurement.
{"material": "NbB on 6H-SiC(0001)", "family": "contacts to silicon carbide", "design": {"semiconductor": "6H-SiC", "face": "(0001)", "contact": "NbB"}, "name": "NbB on 6H-SiC(0001)", "semiconductor": "6H-SiC", "semiconductor_face": "(0001)", "contact": "NbB", "contact_structure": "relaxed from COD 1511254", "contact_space_group": "Cmcm", "spin": "none, so any magnetic order is left out", "terminating_element": null, "segregated_element": null, "method": "Periodic cells of alternating semiconductor and contact, each with two interfaces and its own orientation of the contact, which takes the strain. The learned potential PET-MAD chose each cell's endings and arrangement. Our DFT code then relaxed all but the semiconductor's middle in r²SCAN (PAW, 480 eV). A barrier joins r²SCAN's Fermi level to the bulk's HSE06 band edges through the electrostatic potential in that middle, with spin–orbit coupling in the valence edge. It is the named face's, and the interface energy is the mean of that face's and the opposite one's. The interface energy is against the bulk semiconductor and the strained contact, whose strain energy is the learned potential's, at the chemical potentials given, which are in the middle of any range that is left free, and against the pure element for any added atoms. That with no reservoir has each cell at the potentials that favour it least, of those that the two crystals allow. A relaxation has settled once its forces are under 0.12 eV/Å and the next step promises under 0.03 eV, or once they are under 0.35 eV/Å and two steps have gained under 0.03 eV.", "check_against_measurements": {"summary": "This method failed its comparison with measurements on such contacts. Against 8 published barriers of cleanly laid or reacted contacts on bare 6H-SiC, it was 0.39 eV off (root mean square), and 0.18 eV too high on average. Seven more, on oxygen-covered 3C-SiC, were 0.71 eV too low. Over all 15, the difference between two contacts was 0.51 eV off, which is worse than the 0.41 eV of predicting none, and had the right sign in only 12 of 23 pairs that differ by 0.2 eV or more. Most compounds, and interface energies, are unchecked. The calculated gaps are 0.11 to 0.14 eV under the measured ones in Hara's thesis (Kyoto University). So these values are this method's, and aren't known to be a real contact's.", "properties": {}}, "notes": ["on this polar face the barrier is rough, as the potential's slope in the semiconductor's middle is followed in a straight line to the face", "every interface is clean and at 0 K; the search lets the outer 3 to 4 Å of each crystal mix, which for a reactive metal can take up most or all of the contact, as that may be only 11 Å thick", "the search is short and can miss the lowest arrangement, and the barriers have no image lowering or band bending", "the k-mesh is shifted to leave out the zone's centre, so states at a band's very edge aren't sampled; a negative barrier means that the Fermi level lies in the band, and its size is rough", "VASP supplied the band edges' small steps from the k-mesh to the true extrema, and the spin–orbit shift", "the search could add or remove outer atoms, so the element that meets the contact needn't be the one that usually ends this face"], "electron_barrier_eV": 1.15, "hole_barrier_eV": 1.76, "hse06_band_gap_eV": 2.91, "interface_energy_J_per_m2": 2.9, "interface_energy_with_no_reservoir_J_per_m2": 3.6, "values_are": "means over the cells", "cells_without_a_result": 0, "barrier_standard_error_eV": 0.14, "barrier_standard_error_is": "from the 0.27 eV by which such a contact's cells usually scatter", "chemical_potentials_against_the_elements_eV": {"Si": -0.36, "C": -0.36, "Nb": -0.85, "B": -0.85}, "cells": [{"contact_face": "(021)", "contact_strains_percent": [-1.3, -6.7], "area_angstrom2": 65.6, "formula": "C72B40Nb48Si80", "electron_barrier_eV": 1.14, "hole_barrier_eV": 1.77, "interface_energy_J_per_m2": 2.32, "rough_electron_barrier_at_the_opposite_face_eV": 1.05, "k_mesh": [4, 4, 1], "largest_force_eV_per_angstrom": 0.116, "relaxation_settled": true, "thickest_mixed_layer_angstrom": 0.0, "contact_atoms": 88, "contact_atoms_over_3.6_angstrom_from_the_semiconductors": 67, "structure_from_the_learned_potential": {"lattice_angstrom": [[6.153, 0.0, 0.0], [0.0, 10.658, 0.0], [0.008, -3.391, 40.145]], "species": ["Nb", "Nb", "Nb", "Nb", "Nb", "Nb", "Nb", "Nb", "B", "B", "B", "B", "B", "B", "B", "B", "Nb", "Nb", "Nb", "Nb", "Nb", "Nb", "Nb", "Nb", "Si", "Si", "Si", "Si", "Si", "Si", "Si", "Si", "C", "C", "C", "C", "C", "C", "C", "C", "Si", "Si", "Si", "Si", "Si", "Si", "Si", "Si", "C", "C", "C", "C", "C", "C", "C", "C", "Si", "Si", "Si", "Si", "Si", "Si", "Si", "Si", "C", "C", "C", "C", "C", "C", "C", "C", "Si", "Si", "Si", "Si", "Si", "Si", "Si", "Si", "C", "C", "C", "C", "C", "C", "C", "C", "Si", "Si", "Si", "Si", "Si", "Si", "Si", "Si", "C", "C", "C", "C", "C", "C", "C", "C", "Si", "Si", "Si", "Si", "Si", "Si", "Si", "Si", "C", "C", "C", "C", "C", "C", "C", "C", "Si", "Si", "Si", "Si", "Si", "Si", "Si", "Si", "C", "C", "C", "C", "C", "C", "C", "C", "Si", "Si", "Si", "Si", "Si", "Si", "Si", "Si", "C", "C", "C", "C", "C", "C", "C", "C", "Si", "Si", "Si", "Si", "Si", "Si", "Si", "Si", "C", "C", "C", "C", "C", "C", "C", "C", "Si", "Si", "Si", "Si", "Si", "Si", "Si", "Si", "Nb", "Nb", "Nb", "Nb", "Nb", "Nb", "Nb", "Nb", "B", "B", "B", "B", "B", "B", "B", "B", "Nb", "Nb", "Nb", "Nb", "Nb", "Nb", "Nb", "Nb", "B", "B", "B", "B", "B", "B", "B", "B", "Nb", "Nb", "Nb", "Nb", "Nb", "Nb", "Nb", "Nb", "B", "B", "B", "B", "B", "B", "B", "B", "Nb", "Nb", "Nb", "Nb", "Nb", "Nb", "Nb", "Nb", "B", "B", "B", "B", "B", "B", "B", "B"], "cartesian_positions_angstrom": [[-0.003, 0.504, -17.042], [3.074, 0.504, -17.04], [4.613, 5.84, -17.02], [1.535, 5.84, -17.02], [4.613, 2.87, -16.755], [1.535, 2.87, -16.755], [3.074, 8.202, -16.75], [-0.003, 8.2, -16.747], [3.074, 4.414, -15.928], [-0.002, 4.414, -15.92], [4.615, 9.75, -15.907], [1.534, 9.751, -15.908], [4.616, 0.838, -15.38], [1.531, 0.838, -15.38], [3.075, 6.158, -15.319], [-0.002, 6.158, -15.312], [1.544, 7.646, -14.283], [4.606, 7.646, -14.282], [3.072, 2.263, -14.272], [6.149, 2.276, -14.267], [1.544, 4.772, -14.162], [4.606, 4.772, -14.162], [3.075, 10.169, -14.163], [-0.002, 10.163, -14.156], [4.603, 0.919, -12.425], [1.544, 0.92, -12.425], [3.075, 8.479, -12.246], [-0.002, 8.416, -12.241], [3.077, 3.853, -12.221], [0.0, 3.937, -12.21], [4.766, 6.255, -12.101], [1.401, 6.257, -12.099], [4.613, 0.893, -10.513], [1.538, 0.893, -10.513], [3.076, 8.829, -10.402], [-0.001, 8.832, -10.395], [3.076, 3.592, -10.376], [-0.001, 3.596, -10.372], [4.612, 6.222, -10.254], [1.541, 6.222, -10.252], [-0.001, 1.777, -9.849], [3.076, 1.775, -9.843], [1.537, 9.765, -9.836], [4.614, 9.765, -9.837], [4.613, 4.448, -9.694], [1.539, 4.448, -9.694], [3.077, 7.102, -9.668], [-0.001, 7.104, -9.648], [-0.001, 1.771, -7.938], [3.075, 1.771, -7.936], [4.614, 9.771, -7.93], [1.538, 9.771, -7.929], [4.613, 4.435, -7.833], [1.538, 4.435, -7.834], [3.076, 7.11, -7.812], [-0.001, 7.11, -7.8], [-0.001, -0.001, -7.28], [3.076, -0.001, -7.278], [4.614, 2.647, -7.255], [1.537, 2.647, -7.255], [1.538, 8.011, -7.212], [4.613, 8.011, -7.212], [3.075, 5.326, -7.195], [-0.001, 5.324, -7.194], [-0.001, -0.001, -5.374], [3.075, -0.001, -5.373], [1.537, 2.654, -5.36], [-0.001, 5.328, -5.321], [4.614, 2.655, -5.36], [3.075, 5.329, -5.321], [1.538, 8.003, -5.332], [4.613, 8.003, -5.332], [4.614, 9.778, -4.722], [1.538, 9.778, -4.722], [6.152, 1.77, -4.725], [4.614, 4.432, -4.712], [3.076, 1.77, -4.725], [1.537, 4.432, -4.712], [6.152, 7.111, -4.71], [3.076, 7.111, -4.71], [4.615, 9.77, -2.831], [1.538, 9.77, -2.831], [6.153, 1.776, -2.831], [4.615, 4.441, -2.831], [3.077, 1.776, -2.831], [1.538, 4.441, -2.831], [6.153, 7.105, -2.831], [3.077, 7.105, -2.831], [3.077, 8.882, -2.204], [6.153, 8.882, -2.204], [4.615, 0.888, -2.204], [3.077, 3.553, -2.204], [1.538, 0.888, -2.204], [6.153, 3.553, -2.204], [4.615, 6.217, -2.204], [1.538, 6.217, -2.204], [3.077, 8.882, -0.317], [6.153, 8.882, -0.317], [4.615, 0.888, -0.317], [3.077, 3.553, -0.317], [1.538, 0.888, -0.317], [6.153, 3.553, -0.317], [4.615, 6.217, -0.317], [1.538, 6.217, -0.317], [0.0, 0.0, 0.314], [3.077, 0.0, 0.314], [1.538, 2.664, 0.314], [0.0, 5.329, 0.314], [4.615, 2.664, 0.314], [3.077, 5.329, 0.314], [1.538, 7.993, 0.314], [4.615, 7.993, 0.314], [0.0, 0.0, 2.206], [3.077, 0.0, 2.206], [1.538, 2.664, 2.206], [0.0, 5.329, 2.206], [4.615, 2.664, 2.206], [3.077, 5.329, 2.206], [1.538, 7.993, 2.206], [4.615, 7.993, 2.206], [3.077, 8.882, 2.831], [6.153, 8.882, 2.831], [4.615, 0.888, 2.831], [3.077, 3.553, 2.831], [1.538, 0.888, 2.831], [6.153, 3.553, 2.831], [4.615, 6.217, 2.831], [1.538, 6.217, 2.831], [3.076, 8.893, 4.729], [6.153, 8.892, 4.729], [4.615, 0.892, 4.735], [3.077, 3.543, 4.714], [1.538, 0.892, 4.735], [6.154, 3.542, 4.714], [4.615, 6.215, 4.709], [1.539, 6.214, 4.709], [4.615, 9.779, 5.368], [1.538, 9.779, 5.368], [6.153, 1.775, 5.366], [4.615, 4.432, 5.326], [3.076, 1.775, 5.366], [1.538, 4.432, 5.326], [6.153, 7.108, 5.329], [3.077, 7.108, 5.329], [0.0, 7.111, 7.201], [3.077, 7.111, 7.201], [4.615, 4.427, 7.201], [1.538, 4.427, 7.201], [1.538, 9.786, 7.282], [4.615, 9.786, 7.282], [0.0, 1.776, 7.284], [3.077, 1.775, 7.284], [-0.0, 5.331, 7.798], [3.076, 5.331, 7.798], [4.615, 7.986, 7.85], [1.539, 7.986, 7.85], [4.615, 2.677, 7.887], [1.539, 2.677, 7.887], [3.077, 10.66, 7.937], [0.0, 10.66, 7.937], [-0.003, 5.307, 9.652], [3.074, 5.308, 9.652], [1.54, 7.962, 9.731], [4.616, 7.962, 9.731], [4.612, 2.679, 9.816], [1.535, 2.679, 9.816], [3.075, 10.657, 9.892], [-0.002, 10.657, 9.892], [1.536, 4.493, 10.334], [4.612, 4.493, 10.334], [0.001, 7.032, 10.387], [3.078, 7.033, 10.387], [3.075, 1.824, 10.449], [-0.002, 1.824, 10.449], [1.537, 9.686, 10.48], [4.613, 9.686, 10.48], [3.08, 0.159, 12.523], [0.003, 0.159, 12.523], [4.614, 2.869, 12.566], [1.537, 2.869, 12.567], [4.617, 5.729, 12.709], [1.54, 5.729, 12.709], [0.009, 8.105, 12.927], [3.086, 8.105, 12.927], [0.001, 4.281, 13.751], [3.078, 4.281, 13.751], [4.618, 9.595, 13.883], [1.542, 9.595, 13.883], [4.62, 0.664, 14.311], [1.543, 0.664, 14.311], [3.08, 6.022, 14.432], [0.003, 6.022, 14.432], [3.08, 2.222, 15.133], [0.004, 2.222, 15.133], [4.619, 7.562, 15.304], [1.542, 7.562, 15.304], [4.618, 4.581, 15.472], [1.541, 4.581, 15.472], [0.004, 9.94, 15.53], [3.08, 9.94, 15.53], [1.542, 0.844, 16.322], [4.619, 0.844, 16.322], [3.08, 6.123, 16.362], [0.003, 6.123, 16.362], [1.543, 2.536, 16.972], [4.62, 2.536, 16.972], [3.082, 7.87, 17.066], [0.005, 7.87, 17.066], [1.543, 9.419, 17.903], [4.619, 9.419, 17.903], [3.081, 4.066, 17.871], [0.004, 4.066, 17.871], [1.543, 6.432, 18.124], [4.619, 6.432, 18.124], [3.081, 1.125, 18.085], [0.005, 1.125, 18.085], [1.543, 2.653, 18.958], [4.62, 2.653, 18.958], [3.081, 7.982, 18.974], [0.004, 7.982, 18.974], [1.544, 4.378, 19.643], [4.62, 4.378, 19.643], [3.082, 9.72, 19.664], [0.006, 9.72, 19.664], [1.543, 0.602, 20.51], [4.62, 0.602, 20.51], [3.081, 5.917, 20.512], [0.005, 5.917, 20.512], [1.544, 8.289, 20.732], [4.62, 8.289, 20.732], [3.082, 2.958, 20.726], [0.005, 2.958, 20.726], [1.543, 4.496, 21.598], [4.62, 4.496, 21.598], [3.082, 9.834, 21.596], [0.005, 9.835, 21.596], [1.544, 6.212, 22.274], [4.621, 6.212, 22.274], [3.083, 0.896, 22.279], [0.006, 0.896, 22.28]]}, "structure_relaxed_in_r2scan": {"lattice_angstrom": [[6.153, 0.0, 0.0], [0.0, 10.658, 0.0], [0.007, -3.409, 40.181]], "species": ["Nb", "Nb", "Nb", "Nb", "Nb", "Nb", "Nb", "Nb", "B", "B", "B", "B", "B", "B", "B", "B", "Nb", "Nb", "Nb", "Nb", "Nb", "Nb", "Nb", "Nb", "Si", "Si", "Si", "Si", "Si", "Si", "Si", "Si", "C", "C", "C", "C", "C", "C", "C", "C", "Si", "Si", "Si", "Si", "Si", "Si", "Si", "Si", "C", "C", "C", "C", "C", "C", "C", "C", "Si", "Si", "Si", "Si", "Si", "Si", "Si", "Si", "C", "C", "C", "C", "C", "C", "C", "C", "Si", "Si", "Si", "Si", "Si", "Si", "Si", "Si", "C", "C", "C", "C", "C", "C", "C", "C", "Si", "Si", "Si", "Si", "Si", "Si", "Si", "Si", "C", "C", "C", "C", "C", "C", "C", "C", "Si", "Si", "Si", "Si", "Si", "Si", "Si", "Si", "C", "C", "C", "C", "C", "C", "C", "C", "Si", "Si", "Si", "Si", "Si", "Si", "Si", "Si", "C", "C", "C", "C", "C", "C", "C", "C", "Si", "Si", "Si", "Si", "Si", "Si", "Si", "Si", "C", "C", "C", "C", "C", "C", "C", "C", "Si", "Si", "Si", "Si", "Si", "Si", "Si", "Si", "C", "C", "C", "C", "C", "C", "C", "C", "Si", "Si", "Si", "Si", "Si", "Si", "Si", "Si", "Nb", "Nb", "Nb", "Nb", "Nb", "Nb", "Nb", "Nb", "B", "B", "B", "B", "B", "B", "B", "B", "Nb", "Nb", "Nb", "Nb", "Nb", "Nb", "Nb", "Nb", "B", "B", "B", "B", "B", "B", "B", "B", "Nb", "Nb", "Nb", "Nb", "Nb", "Nb", "Nb", "Nb", "B", "B", "B", "B", "B", "B", "B", "B", "Nb", "Nb", "Nb", "Nb", "Nb", "Nb", "Nb", "Nb", "B", "B", "B", "B", "B", "B", "B", "B"], "cartesian_positions_angstrom": [[-0.002, 0.492, -16.995], [3.074, 0.493, -16.993], [4.614, 5.827, -17.013], [1.535, 5.827, -17.013], [4.616, 2.875, -16.743], [1.534, 2.875, -16.743], [3.074, 8.203, -16.738], [-0.002, 8.201, -16.741], [3.075, 4.424, -15.919], [-0.002, 4.428, -15.914], [4.614, 9.749, -15.89], [1.535, 9.749, -15.89], [4.62, 0.826, -15.323], [1.528, 0.826, -15.322], [3.075, 6.153, -15.331], [-0.002, 6.151, -15.317], [1.546, 7.643, -14.285], [4.603, 7.643, -14.285], [3.074, 2.279, -14.288], [6.151, 2.302, -14.263], [1.546, 4.78, -14.162], [4.604, 4.78, -14.162], [3.074, 10.118, -14.16], [-0.002, 10.106, -14.148], [4.595, 0.876, -12.463], [1.554, 0.876, -12.463], [3.075, 8.409, -12.248], [-0.001, 8.39, -12.227], [3.076, 3.879, -12.227], [-0.001, 3.971, -12.207], [4.733, 6.291, -12.111], [1.425, 6.292, -12.111], [4.612, 0.896, -10.515], [1.539, 0.895, -10.516], [3.076, 8.833, -10.402], [-0.001, 8.834, -10.39], [3.076, 3.593, -10.374], [-0.0, 3.6, -10.372], [4.615, 6.225, -10.257], [1.538, 6.225, -10.257], [-0.001, 1.777, -9.864], [3.076, 1.775, -9.855], [1.539, 9.773, -9.843], [4.612, 9.773, -9.843], [4.612, 4.451, -9.7], [1.54, 4.451, -9.7], [3.076, 7.11, -9.67], [-0.0, 7.11, -9.651], [-0.001, 1.775, -7.939], [3.076, 1.773, -7.934], [4.614, 9.772, -7.924], [1.538, 9.771, -7.924], [4.614, 4.439, -7.834], [1.538, 4.438, -7.834], [3.076, 7.11, -7.811], [-0.0, 7.111, -7.8], [-0.0, 0.005, -7.284], [3.076, 0.003, -7.282], [4.614, 2.649, -7.261], [1.538, 2.649, -7.261], [1.54, 8.012, -7.216], [4.613, 8.013, -7.216], [3.076, 5.328, -7.201], [-0.0, 5.327, -7.2], [-0.0, 0.002, -5.373], [3.076, 0.002, -5.372], [1.538, 2.658, -5.359], [-0.0, 5.33, -5.323], [4.615, 2.658, -5.359], [3.076, 5.331, -5.323], [1.539, 8.006, -5.332], [4.614, 8.006, -5.332], [4.615, 9.779, -4.724], [1.538, 9.779, -4.724], [6.153, 1.772, -4.727], [4.614, 4.434, -4.714], [3.076, 1.772, -4.727], [1.538, 4.434, -4.714], [6.153, 7.112, -4.712], [3.076, 7.112, -4.711], [4.615, 9.77, -2.831], [1.538, 9.77, -2.831], [6.153, 1.776, -2.831], [4.615, 4.441, -2.831], [3.077, 1.776, -2.831], [1.538, 4.441, -2.831], [6.153, 7.105, -2.831], [3.077, 7.105, -2.831], [3.077, 8.882, -2.204], [6.153, 8.882, -2.204], [4.615, 0.888, -2.204], [3.077, 3.553, -2.204], [1.538, 0.888, -2.204], [6.153, 3.553, -2.204], [4.615, 6.217, -2.204], [1.538, 6.217, -2.204], [3.077, 8.882, -0.317], [6.153, 8.882, -0.317], [4.615, 0.888, -0.317], [3.077, 3.553, -0.317], [1.538, 0.888, -0.317], [6.153, 3.553, -0.317], [4.615, 6.217, -0.317], [1.538, 6.217, -0.317], [0.0, 0.0, 0.314], [3.077, 0.0, 0.314], [1.538, 2.664, 0.314], [0.0, 5.329, 0.314], [4.615, 2.664, 0.314], [3.077, 5.329, 0.314], [1.538, 7.993, 0.314], [4.615, 7.993, 0.314], [0.0, 0.0, 2.206], [3.077, 0.0, 2.206], [1.538, 2.664, 2.206], [0.0, 5.329, 2.206], [4.615, 2.664, 2.206], [3.077, 5.329, 2.206], [1.538, 7.993, 2.206], [4.615, 7.993, 2.206], [3.077, 8.882, 2.831], [6.153, 8.882, 2.831], [4.615, 0.888, 2.831], [3.077, 3.553, 2.831], [1.538, 0.888, 2.831], [6.153, 3.553, 2.831], [4.615, 6.217, 2.831], [1.538, 6.217, 2.831], [3.076, 8.889, 4.726], [6.153, 8.89, 4.726], [4.615, 0.89, 4.722], [3.077, 3.549, 4.712], [1.538, 0.89, 4.722], [6.153, 3.549, 4.712], [4.615, 6.22, 4.71], [1.538, 6.22, 4.71], [4.614, 9.779, 5.36], [1.538, 9.779, 5.36], [6.153, 1.776, 5.347], [4.615, 4.441, 5.327], [3.076, 1.776, 5.347], [1.538, 4.441, 5.327], [6.153, 7.11, 5.337], [3.076, 7.11, 5.337], [-0.001, 7.111, 7.214], [3.076, 7.112, 7.214], [4.615, 4.439, 7.202], [1.538, 4.439, 7.202], [1.538, 9.783, 7.266], [4.614, 9.783, 7.266], [-0.0, 1.774, 7.245], [3.076, 1.774, 7.245], [-0.0, 5.332, 7.823], [3.076, 5.332, 7.822], [4.614, 7.994, 7.859], [1.537, 7.994, 7.859], [4.615, 2.673, 7.846], [1.538, 2.673, 7.846], [3.076, 10.666, 7.91], [-0.0, 10.665, 7.911], [0.0, 5.31, 9.692], [3.077, 5.309, 9.692], [1.537, 7.973, 9.741], [4.614, 7.973, 9.741], [4.615, 2.665, 9.741], [1.538, 2.665, 9.741], [3.076, 10.661, 9.844], [-0.001, 10.66, 9.844], [1.539, 4.442, 10.355], [4.616, 4.442, 10.355], [-0.001, 7.058, 10.414], [3.075, 7.057, 10.412], [3.076, 1.816, 10.422], [-0.0, 1.816, 10.422], [1.538, 9.707, 10.477], [4.614, 9.707, 10.477], [3.081, 0.19, 12.59], [0.004, 0.188, 12.59], [4.618, 2.847, 12.752], [1.54, 2.847, 12.752], [4.62, 5.692, 12.747], [1.541, 5.692, 12.747], [0.01, 8.1, 12.918], [3.087, 8.105, 12.911], [0.004, 4.283, 13.842], [3.08, 4.283, 13.841], [4.621, 9.593, 13.892], [1.544, 9.593, 13.892], [4.62, 0.666, 14.354], [1.543, 0.666, 14.354], [3.081, 6.017, 14.45], [0.004, 6.018, 14.452], [3.081, 2.214, 15.19], [0.004, 2.214, 15.19], [4.62, 7.563, 15.32], [1.544, 7.563, 15.32], [4.619, 4.6, 15.528], [1.543, 4.6, 15.528], [0.005, 9.954, 15.53], [3.082, 9.954, 15.529], [1.543, 0.844, 16.385], [4.62, 0.844, 16.385], [3.081, 6.145, 16.404], [0.005, 6.145, 16.404], [1.543, 2.536, 16.997], [4.62, 2.536, 16.997], [3.082, 7.866, 17.075], [0.005, 7.866, 17.074], [1.543, 9.405, 17.943], [4.62, 9.405, 17.943], [3.081, 4.053, 17.921], [0.005, 4.053, 17.923], [1.544, 6.439, 18.157], [4.62, 6.439, 18.157], [3.081, 1.124, 18.128], [0.005, 1.124, 18.13], [1.543, 2.649, 19.032], [4.62, 2.649, 19.032], [3.081, 7.973, 19.022], [0.005, 7.973, 19.022], [1.544, 4.368, 19.676], [4.619, 4.368, 19.676], [3.082, 9.708, 19.687], [0.005, 9.706, 19.687], [1.543, 0.577, 20.562], [4.62, 0.577, 20.562], [3.082, 5.901, 20.566], [0.005, 5.9, 20.566], [1.543, 8.284, 20.776], [4.62, 8.284, 20.776], [3.081, 2.953, 20.777], [0.005, 2.954, 20.778], [1.543, 4.486, 21.662], [4.62, 4.486, 21.662], [3.081, 9.816, 21.656], [0.005, 9.816, 21.652], [1.543, 6.194, 22.313], [4.62, 6.194, 22.313], [3.082, 0.872, 22.311], [0.005, 0.868, 22.308]]}}, {"contact_face": "(001)", "contact_strains_percent": [5.5, -3.1], "area_angstrom2": 73.8, "formula": "C73B38Nb40Si77", "electron_barrier_eV": 1.23, "hole_barrier_eV": 1.68, "interface_energy_J_per_m2": 3.31, "rough_electron_barrier_at_the_opposite_face_eV": 1.81, "k_mesh": [4, 4, 1], "largest_force_eV_per_angstrom": 0.083, "relaxation_settled": true, "thickest_mixed_layer_angstrom": 0.8, "contact_atoms": 78, "contact_atoms_over_3.6_angstrom_from_the_semiconductors": 45, "structure_from_the_learned_potential": {"lattice_angstrom": [[9.23, 0.0, 0.0], [-4.615, 7.993, 0.0], [-4.533, 1.865, 34.294]], "species": ["Nb", "Nb", "Nb", "Nb", "Nb", "B", "B", "B", "B", "B", "Nb", "Nb", "Nb", "B", "Nb", "B", "B", "B", "B", "Nb", "B", "B", "B", "B", "Nb", "Nb", "Nb", "Nb", "Nb", "Si", "Si", "Si", "Si", "Si", "C", "C", "C", "C", "C", "C", "C", "C", "C", "Si", "Si", "Si", "Si", "Si", "Si", "Si", "Si", "Si", "C", "C", "C", "C", "C", "C", "C", "C", "C", "Si", "Si", "Si", "Si", "Si", "Si", "Si", "Si", "Si", "C", "C", "C", "C", "C", "C", "C", "C", "C", "Si", "Si", "Si", "Si", "Si", "Si", "Si", "Si", "Si", "C", "C", "C", "C", "C", "C", "C", "C", "C", "Si", "Si", "Si", "Si", "Si", "Si", "Si", "Si", "Si", "C", "C", "C", "C", "C", "C", "C", "C", "C", "Si", "Si", "Si", "Si", "Si", "Si", "Si", "Si", "Si", "C", "C", "C", "C", "C", "C", "C", "C", "C", "Si", "Si", "Si", "Si", "Si", "Si", "Si", "Si", "Si", "C", "C", "C", "C", "C", "C", "C", "C", "C", "Si", "Si", "Si", "Si", "Si", "Si", "Si", "Si", "Si", "C", "C", "C", "C", "C", "C", "C", "C", "C", "Si", "Si", "Si", "Si", "Si", "Si", "Si", "Si", "Si", "B", "Nb", "Nb", "B", "B", "Nb", "B", "Nb", "Nb", "C", "Nb", "B", "B", "Nb", "B", "Nb", "B", "Nb", "B", "Nb", "B", "B", "B", "B", "B", "Nb", "Nb", "Nb", "Nb", "Nb", "Nb", "Nb", "Nb", "Nb", "Nb", "B", "B", "B", "B", "B", "Nb", "Nb", "Nb", "Nb", "Nb", "B", "B", "B", "B", "B"], "cartesian_positions_angstrom": [[8.855, 0.026, -13.694], [2.389, 1.645, -13.692], [1.462, 6.436, -13.68], [5.166, 3.265, -13.683], [-1.3, 4.86, -13.674], [0.998, 4.057, -13.725], [7.447, 2.489, -13.724], [4.675, 0.876, -13.72], [3.79, 5.634, -13.707], [-2.697, 7.253, -13.667], [6.485, 0.955, -12.192], [0.042, 2.49, -12.196], [2.805, 4.08, -12.159], [3.272, 6.472, -12.154], [-0.883, 7.362, -12.133], [1.399, 0.187, -12.121], [0.507, 4.879, -12.111], [4.176, 1.782, -12.108], [6.953, 3.381, -12.091], [5.589, 5.741, -12.017], [3.772, 5.611, -10.667], [0.996, 3.979, -10.638], [4.707, 0.974, -10.639], [7.462, 2.486, -10.643], [1.618, 6.369, -10.478], [8.703, 0.004, -10.506], [5.128, 3.337, -10.446], [2.495, 1.612, -10.343], [-1.215, 4.766, -10.354], [-2.872, 7.0, -9.764], [-0.007, 2.511, -9.599], [6.418, 1.15, -9.571], [-0.581, 7.379, -9.546], [2.735, 4.197, -9.459], [-1.512, 4.458, -7.982], [4.58, 4.354, -7.961], [3.004, 1.731, -7.896], [3.064, 7.147, -7.898], [-0.008, 1.871, -7.829], [1.68, 4.471, -7.809], [6.156, 1.732, -7.813], [-3.117, 7.069, -7.841], [-0.041, 7.139, -7.775], [6.143, 5.265, -7.364], [0.015, 5.308, -7.315], [4.549, 2.609, -7.296], [9.201, 0.024, -7.293], [3.164, 5.393, -7.206], [7.663, 2.732, -7.241], [1.584, 2.679, -7.205], [3.001, 0.018, -7.183], [1.547, 7.962, -7.175], [-0.006, 0.021, -5.369], [7.678, 2.675, -5.344], [6.147, 5.311, -5.394], [-1.557, 7.987, -5.307], [1.54, 2.672, -5.318], [0.014, 5.319, -5.379], [1.535, 7.982, -5.305], [4.604, 2.645, -5.365], [3.11, 5.348, -5.318], [3.089, 7.116, -4.709], [6.144, 1.778, -4.723], [4.63, 4.426, -4.732], [-3.094, 7.088, -4.738], [-0.006, 1.789, -4.725], [-1.539, 4.449, -4.741], [-0.009, 7.091, -4.721], [3.074, 1.773, -4.711], [1.552, 4.452, -4.727], [3.077, 7.105, -2.831], [6.153, 1.776, -2.831], [4.615, 4.441, -2.831], [-3.077, 7.105, -2.831], [0.0, 1.776, -2.831], [-1.538, 4.441, -2.831], [0.0, 7.105, -2.831], [3.077, 1.776, -2.831], [1.538, 4.441, -2.831], [1.538, 6.217, -2.204], [4.615, 0.888, -2.204], [3.077, 3.553, -2.204], [4.615, 6.217, -2.204], [7.692, 0.888, -2.204], [6.153, 3.553, -2.204], [-1.538, 6.217, -2.204], [1.538, 0.888, -2.204], [0.0, 3.553, -2.204], [1.538, 6.217, -0.317], [4.615, 0.888, -0.317], [3.077, 3.553, -0.317], [4.615, 6.217, -0.317], [7.692, 0.888, -0.317], [6.153, 3.553, -0.317], [-1.538, 6.217, -0.317], [1.538, 0.888, -0.317], [0.0, 3.553, -0.317], [0.0, 0.0, 0.314], [7.692, 2.664, 0.314], [6.153, 5.329, 0.314], [-1.538, 7.993, 0.314], [1.538, 2.664, 0.314], [0.0, 5.329, 0.314], [1.538, 7.993, 0.314], [4.615, 2.664, 0.314], [3.077, 5.329, 0.314], [0.0, 0.0, 2.206], [7.692, 2.664, 2.206], [6.153, 5.329, 2.206], [-1.538, 7.993, 2.206], [1.538, 2.664, 2.206], [0.0, 5.329, 2.206], [1.538, 7.993, 2.206], [4.615, 2.664, 2.206], [3.077, 5.329, 2.206], [1.538, 6.217, 2.831], [4.615, 0.888, 2.831], [3.077, 3.553, 2.831], [4.615, 6.217, 2.831], [7.692, 0.888, 2.831], [6.153, 3.553, 2.831], [-1.538, 6.217, 2.831], [1.538, 0.888, 2.831], [0.0, 3.553, 2.831], [1.534, 6.22, 4.725], [4.616, 0.89, 4.732], [3.074, 3.55, 4.713], [4.612, 6.22, 4.72], [7.696, 0.895, 4.726], [6.157, 3.544, 4.719], [-1.534, 6.217, 4.722], [1.536, 0.895, 4.721], [-0.002, 3.551, 4.712], [3.07, 7.116, 5.348], [6.158, 1.77, 5.365], [4.617, 4.432, 5.328], [-3.074, 7.111, 5.333], [0.003, 1.786, 5.362], [-1.536, 4.434, 5.342], [-0.0, 7.11, 5.365], [3.073, 1.778, 5.355], [1.532, 4.435, 5.333], [4.617, 4.422, 7.2], [-3.072, 7.116, 7.208], [1.53, 4.432, 7.212], [-1.535, 4.431, 7.227], [3.066, 7.126, 7.241], [3.072, 1.782, 7.257], [0.007, 1.795, 7.27], [6.165, 1.759, 7.274], [-0.007, 7.112, 7.271], [3.073, 5.326, 7.784], [-3.077, 5.336, 7.803], [0.015, 0.004, 7.85], [-0.002, 5.321, 7.861], [4.626, 2.647, 7.872], [1.552, 2.682, 7.906], [3.059, 0.009, 7.893], [7.687, 2.67, 7.914], [1.522, 7.987, 7.939], [3.077, 5.324, 9.62], [6.141, 5.341, 9.655], [0.029, 0.007, 9.733], [0.003, 5.308, 9.744], [4.636, 2.622, 9.766], [3.032, 0.021, 9.8], [-1.542, 2.683, 9.847], [1.572, 2.704, 9.853], [1.517, 7.972, 9.922], [4.606, 4.443, 10.24], [3.134, 7.061, 10.317], [0.033, 1.775, 10.393], [1.587, 4.531, 10.392], [-1.582, 4.494, 10.414], [-3.106, 7.053, 10.437], [-0.124, 7.037, 10.449], [3.114, 1.785, 10.486], [6.158, 1.792, 10.548], [3.495, 6.614, 12.195], [1.717, 2.953, 12.494], [1.212, 7.556, 12.621], [5.228, 6.775, 12.669], [6.1, 1.945, 12.684], [-1.702, 5.953, 12.698], [2.457, 5.26, 12.712], [4.701, 4.428, 12.782], [8.449, 1.261, 12.805], [-0.349, 3.569, 12.968], [4.273, 1.881, 14.136], [-0.699, 7.463, 14.223], [2.888, 4.307, 14.235], [7.092, 3.512, 14.211], [6.572, 1.145, 14.241], [1.565, 0.324, 14.22], [5.719, 5.952, 14.258], [0.617, 5.129, 14.236], [0.166, 2.748, 14.334], [3.412, 6.712, 14.39], [3.354, 0.391, 15.794], [6.072, 2.01, 15.804], [5.24, 6.802, 15.856], [2.413, 5.168, 15.86], [-0.347, 3.606, 15.879], [1.966, 2.794, 15.821], [4.719, 4.392, 15.826], [-1.728, 5.999, 15.834], [8.41, 1.226, 15.836], [1.032, 7.616, 15.838], [3.4, 6.714, 17.432], [1.554, 0.325, 17.422], [7.074, 3.519, 17.419], [4.306, 1.913, 17.408], [0.626, 5.125, 17.434], [6.608, 1.137, 17.425], [0.16, 2.732, 17.434], [5.704, 5.92, 17.426], [2.923, 4.317, 17.424], [-0.761, 7.516, 17.42], [4.722, 4.398, 18.998], [-1.73, 5.998, 19.004], [8.415, 1.206, 19.014], [1.044, 7.602, 19.019], [1.96, 2.802, 19.01], [6.11, 1.998, 19.0], [-0.344, 3.601, 19.007], [5.196, 6.791, 19.008], [2.424, 5.203, 19.012], [3.352, 0.385, 19.001]]}, "structure_relaxed_in_r2scan": {"lattice_angstrom": [[9.23, 0.0, 0.0], [-4.615, 7.993, 0.0], [-4.539, 1.862, 34.297]], "species": ["Nb", "Nb", "Nb", "Nb", "Nb", "B", "B", "B", "B", "B", "Nb", "Nb", "Nb", "B", "Nb", "B", "B", "B", "B", "Nb", "B", "B", "B", "B", "Nb", "Nb", "Nb", "Nb", "Nb", "Si", "Si", "Si", "Si", "Si", "C", "C", "C", "C", "C", "C", "C", "C", "C", "Si", "Si", "Si", "Si", "Si", "Si", "Si", "Si", "Si", "C", "C", "C", "C", "C", "C", "C", "C", "C", "Si", "Si", "Si", "Si", "Si", "Si", "Si", "Si", "Si", "C", "C", "C", "C", "C", "C", "C", "C", "C", "Si", "Si", "Si", "Si", "Si", "Si", "Si", "Si", "Si", "C", "C", "C", "C", "C", "C", "C", "C", "C", "Si", "Si", "Si", "Si", "Si", "Si", "Si", "Si", "Si", "C", "C", "C", "C", "C", "C", "C", "C", "C", "Si", "Si", "Si", "Si", "Si", "Si", "Si", "Si", "Si", "C", "C", "C", "C", "C", "C", "C", "C", "C", "Si", "Si", "Si", "Si", "Si", "Si", "Si", "Si", "Si", "C", "C", "C", "C", "C", "C", "C", "C", "C", "Si", "Si", "Si", "Si", "Si", "Si", "Si", "Si", "Si", "C", "C", "C", "C", "C", "C", "C", "C", "C", "Si", "Si", "Si", "Si", "Si", "Si", "Si", "Si", "Si", "B", "Nb", "Nb", "B", "B", "Nb", "B", "Nb", "Nb", "C", "Nb", "B", "B", "Nb", "B", "Nb", "B", "Nb", "B", "Nb", "B", "B", "B", "B", "B", "Nb", "Nb", "Nb", "Nb", "Nb", "Nb", "Nb", "Nb", "Nb", "Nb", "B", "B", "B", "B", "B", "Nb", "Nb", "Nb", "Nb", "Nb", "B", "B", "B", "B", "B"], "cartesian_positions_angstrom": [[8.861, 0.03, -13.737], [2.4, 1.652, -13.71], [1.461, 6.422, -13.703], [5.18, 3.251, -13.711], [-1.287, 4.84, -13.702], [0.996, 4.053, -13.749], [7.455, 2.479, -13.745], [4.678, 0.874, -13.744], [3.769, 5.655, -13.736], [-2.699, 7.274, -13.703], [6.494, 0.925, -12.206], [0.058, 2.475, -12.199], [2.804, 4.097, -12.153], [3.274, 6.485, -12.194], [-0.885, 7.345, -12.156], [1.403, 0.177, -12.167], [0.51, 4.87, -12.145], [4.183, 1.765, -12.147], [6.98, 3.332, -12.147], [5.584, 5.738, -12.078], [3.778, 5.659, -10.685], [1.005, 4.012, -10.64], [4.716, 0.962, -10.672], [7.469, 2.469, -10.669], [1.577, 6.346, -10.545], [8.738, 0.034, -10.613], [5.163, 3.288, -10.575], [2.504, 1.584, -10.399], [-1.209, 4.731, -10.412], [-2.916, 6.988, -9.749], [-0.01, 2.508, -9.583], [6.428, 1.141, -9.566], [-0.586, 7.379, -9.542], [2.829, 4.2, -9.423], [-1.509, 4.455, -7.972], [4.562, 4.366, -7.959], [3.006, 1.727, -7.896], [3.068, 7.153, -7.842], [0.002, 1.882, -7.827], [1.684, 4.472, -7.834], [6.162, 1.726, -7.819], [-3.108, 7.061, -7.842], [-0.043, 7.143, -7.778], [6.143, 5.269, -7.348], [0.017, 5.31, -7.314], [4.553, 2.61, -7.3], [9.212, 0.027, -7.291], [3.152, 5.401, -7.19], [7.668, 2.729, -7.234], [1.593, 2.686, -7.199], [3.0, 0.015, -7.171], [1.549, 7.968, -7.165], [0.002, 0.025, -5.365], [7.675, 2.672, -5.342], [6.145, 5.31, -5.39], [-1.559, 7.987, -5.304], [1.541, 2.677, -5.32], [0.014, 5.321, -5.379], [1.531, 7.983, -5.299], [4.603, 2.647, -5.371], [3.105, 5.347, -5.311], [3.091, 7.119, -4.71], [6.14, 1.778, -4.72], [4.628, 4.427, -4.729], [-3.095, 7.09, -4.732], [-0.004, 1.789, -4.722], [-1.541, 4.448, -4.738], [-0.009, 7.091, -4.717], [3.073, 1.774, -4.711], [1.548, 4.454, -4.721], [3.077, 7.105, -2.831], [6.153, 1.776, -2.831], [4.615, 4.441, -2.831], [-3.077, 7.105, -2.831], [0.0, 1.776, -2.831], [-1.538, 4.441, -2.831], [0.0, 7.105, -2.831], [3.077, 1.776, -2.831], [1.538, 4.441, -2.831], [1.538, 6.217, -2.204], [4.615, 0.888, -2.204], [3.077, 3.553, -2.204], [4.615, 6.217, -2.204], [7.692, 0.888, -2.204], [6.153, 3.553, -2.204], [-1.538, 6.217, -2.204], [1.538, 0.888, -2.204], [0.0, 3.553, -2.204], [1.538, 6.217, -0.317], [4.615, 0.888, -0.317], [3.077, 3.553, -0.317], [4.615, 6.217, -0.317], [7.692, 0.888, -0.317], [6.153, 3.553, -0.317], [-1.538, 6.217, -0.317], [1.538, 0.888, -0.317], [0.0, 3.553, -0.317], [0.0, 0.0, 0.314], [7.692, 2.664, 0.314], [6.153, 5.329, 0.314], [-1.538, 7.993, 0.314], [1.538, 2.664, 0.314], [0.0, 5.329, 0.314], [1.538, 7.993, 0.314], [4.615, 2.664, 0.314], [3.077, 5.329, 0.314], [0.0, 0.0, 2.206], [7.692, 2.664, 2.206], [6.153, 5.329, 2.206], [-1.538, 7.993, 2.206], [1.538, 2.664, 2.206], [0.0, 5.329, 2.206], [1.538, 7.993, 2.206], [4.615, 2.664, 2.206], [3.077, 5.329, 2.206], [1.538, 6.217, 2.831], [4.615, 0.888, 2.831], [3.077, 3.553, 2.831], [4.615, 6.217, 2.831], [7.692, 0.888, 2.831], [6.153, 3.553, 2.831], [-1.538, 6.217, 2.831], [1.538, 0.888, 2.831], [0.0, 3.553, 2.831], [1.537, 6.221, 4.725], [4.618, 0.891, 4.733], [3.076, 3.548, 4.711], [4.613, 6.217, 4.722], [7.698, 0.895, 4.727], [6.157, 3.546, 4.718], [-1.535, 6.217, 4.724], [1.538, 0.895, 4.723], [-0.0, 3.551, 4.713], [3.075, 7.116, 5.346], [6.162, 1.774, 5.362], [4.616, 4.43, 5.329], [-3.075, 7.111, 5.335], [0.004, 1.787, 5.361], [-1.536, 4.433, 5.341], [-0.001, 7.11, 5.359], [3.075, 1.778, 5.354], [1.536, 4.434, 5.327], [4.616, 4.419, 7.2], [-3.073, 7.115, 7.212], [1.536, 4.433, 7.204], [-1.535, 4.432, 7.226], [3.074, 7.124, 7.238], [3.077, 1.777, 7.257], [0.01, 1.796, 7.281], [6.17, 1.766, 7.27], [-0.006, 7.111, 7.263], [3.078, 5.326, 7.79], [-3.082, 5.332, 7.806], [0.018, 0.003, 7.858], [0.002, 5.319, 7.847], [4.627, 2.645, 7.882], [1.563, 2.685, 7.888], [3.06, 0.002, 7.896], [7.69, 2.676, 7.922], [1.527, 7.989, 7.918], [3.079, 5.331, 9.628], [6.129, 5.331, 9.645], [0.032, 0.006, 9.754], [0.005, 5.302, 9.723], [4.642, 2.617, 9.776], [3.033, 0.003, 9.818], [-1.529, 2.69, 9.871], [1.593, 2.704, 9.854], [1.521, 7.98, 9.887], [4.607, 4.441, 10.294], [3.122, 7.066, 10.318], [0.059, 1.784, 10.388], [1.579, 4.533, 10.346], [-1.585, 4.526, 10.451], [-3.103, 7.029, 10.446], [-0.102, 7.026, 10.439], [3.13, 1.766, 10.508], [6.166, 1.791, 10.544], [3.458, 6.644, 12.22], [1.672, 2.98, 12.498], [1.192, 7.512, 12.694], [5.207, 6.778, 12.689], [6.12, 1.88, 12.689], [-1.676, 5.978, 12.727], [2.443, 5.278, 12.741], [4.689, 4.471, 12.835], [8.413, 1.215, 12.819], [-0.372, 3.586, 12.972], [4.268, 1.861, 14.138], [-0.698, 7.46, 14.261], [2.868, 4.321, 14.25], [7.072, 3.51, 14.196], [6.568, 1.146, 14.276], [1.571, 0.34, 14.216], [5.7, 5.978, 14.272], [0.622, 5.129, 14.27], [0.13, 2.753, 14.323], [3.412, 6.724, 14.428], [3.35, 0.38, 15.808], [6.078, 2.0, 15.809], [5.248, 6.776, 15.859], [2.418, 5.158, 15.868], [-0.351, 3.597, 15.88], [1.942, 2.798, 15.82], [4.709, 4.388, 15.844], [-1.737, 6.003, 15.839], [8.396, 1.238, 15.845], [1.017, 7.61, 15.854], [3.404, 6.704, 17.433], [1.557, 0.316, 17.414], [7.075, 3.517, 17.413], [4.315, 1.899, 17.394], [0.627, 5.11, 17.432], [6.593, 1.151, 17.414], [0.147, 2.74, 17.424], [5.686, 5.926, 17.417], [2.908, 4.326, 17.421], [-0.781, 7.531, 17.418], [4.715, 4.4, 18.993], [-1.741, 5.998, 18.991], [8.402, 1.21, 18.996], [1.023, 7.605, 19.007], [1.945, 2.802, 18.997], [6.117, 1.985, 18.98], [-0.344, 3.587, 18.998], [5.205, 6.768, 18.999], [2.434, 5.175, 19.0], [3.346, 0.369, 18.992]]}}, {"contact_face": "(110)", "contact_strains_percent": [5.8, -5.8], "area_angstrom2": 73.8, "formula": "C83B41Nb50Si90", "electron_barrier_eV": 1.21, "hole_barrier_eV": 1.7, "interface_energy_J_per_m2": 2.83, "rough_electron_barrier_at_the_opposite_face_eV": 1.18, "k_mesh": [6, 2, 1], "largest_force_eV_per_angstrom": 0.061, "relaxation_settled": true, "thickest_mixed_layer_angstrom": 0.0, "contact_atoms": 91, "contact_atoms_over_3.6_angstrom_from_the_semiconductors": 66, "structure_from_the_learned_potential": {"lattice_angstrom": [[0.0, 5.329, 0.0], [-13.845, -2.664, 0.0], [5.938, 2.329, 39.866]], "species": ["Nb", "Nb", "Nb", "Nb", "Nb", "B", "B", "B", "B", "B", "B", "B", "B", "B", "B", "Nb", "Nb", "Nb", "Nb", "Nb", "Nb", "Nb", "Nb", "Nb", "Nb", "B", "Si", "Si", "Si", "Si", "Si", "Si", "Si", "Si", "Si", "C", "C", "C", "C", "C", "C", "C", "C", "C", "Si", "Si", "Si", "Si", "Si", "Si", "Si", "Si", "Si", "C", "C", "C", "C", "C", "C", "C", "C", "C", "Si", "Si", "Si", "Si", "Si", "Si", "Si", "Si", "Si", "C", "C", "C", "C", "C", "C", "C", "C", "C", "Si", "Si", "Si", "Si", "Si", "Si", "Si", "Si", "Si", "C", "C", "C", "C", "C", "C", "C", "C", "C", "Si", "Si", "Si", "Si", "Si", "Si", "Si", "Si", "Si", "C", "C", "C", "C", "C", "C", "C", "C", "C", "Si", "Si", "Si", "Si", "Si", "Si", "Si", "Si", "Si", "C", "C", "C", "C", "C", "C", "C", "C", "C", "Si", "Si", "Si", "Si", "Si", "Si", "Si", "Si", "Si", "C", "C", "C", "C", "C", "C", "C", "C", "C", "Si", "Si", "Si", "Si", "Si", "Si", "Si", "Si", "Si", "C", "C", "C", "C", "C", "C", "C", "C", "C", "Si", "Si", "Si", "Si", "Si", "Si", "Si", "Si", "Si", "C", "C", "C", "C", "C", "C", "C", "C", "C", "Si", "Si", "Si", "Si", "Si", "Si", "Si", "Si", "Si", "C", "C", "Nb", "Nb", "Nb", "Nb", "Nb", "Nb", "Nb", "Nb", "Nb", "Nb", "B", "B", "B", "B", "B", "B", "B", "B", "B", "B", "Nb", "Nb", "Nb", "Nb", "Nb", "Nb", "Nb", "Nb", "Nb", "Nb", "B", "B", "B", "B", "B", "B", "B", "B", "B", "B", "Nb", "Nb", "Nb", "Nb", "Nb", "Nb", "Nb", "Nb", "Nb", "Nb", "B", "B", "B", "B", "B", "B", "B", "B", "B", "B", "Nb", "Nb", "Nb", "Nb", "Nb"], "cartesian_positions_angstrom": [[-0.664, 2.779, -17.105], [-3.44, 1.181, -17.086], [-11.73, 1.724, -17.062], [-6.206, -0.407, -17.045], [-8.974, 3.337, -17.014], [-13.08, -1.792, -16.202], [-2.007, 4.592, -16.19], [-10.318, -0.15, -16.151], [-4.77, 3.026, -16.161], [-7.544, 1.427, -16.105], [-0.037, 4.623, -15.834], [-2.765, 3.016, -15.831], [-5.524, 1.458, -15.798], [-11.09, -1.76, -15.775], [-8.306, -0.143, -15.735], [-12.446, 0.024, -14.985], [-4.063, -0.497, -14.972], [-1.319, 1.092, -14.972], [-6.854, 3.229, -14.822], [-9.629, 1.697, -14.771], [-12.475, 2.598, -14.069], [-6.708, 0.471, -14.041], [-1.356, 3.709, -14.047], [-4.054, 2.157, -14.039], [-9.766, -0.901, -13.987], [-13.853, -0.862, -13.226], [-1.967, 0.718, -12.475], [-5.792, 3.674, -12.408], [-10.934, 0.937, -12.323], [-13.469, 0.889, -12.224], [-3.226, 3.811, -12.207], [-4.662, 0.549, -12.195], [-12.076, -1.23, -12.187], [-8.86, 3.112, -12.163], [-8.247, 0.853, -12.158], [-1.582, 0.895, -10.522], [-6.126, 3.523, -10.46], [-13.808, 0.936, -10.374], [-10.768, 0.926, -10.369], [-12.263, -1.706, -10.365], [-3.082, 3.554, -10.348], [-4.653, 0.849, -10.343], [-9.19, 3.496, -10.335], [-7.77, 0.829, -10.328], [-0.015, 1.799, -9.825], [-6.193, 1.75, -9.806], [-1.534, 4.462, -9.805], [-3.099, 1.764, -9.794], [-7.665, -0.933, -9.754], [-12.284, 1.829, -9.747], [-10.722, -0.863, -9.742], [-4.624, 4.414, -9.713], [-9.25, 1.758, -9.67], [-0.014, 1.782, -7.918], [-1.536, 4.455, -7.904], [-6.167, 1.768, -7.896], [-3.08, 1.769, -7.897], [-7.677, -0.907, -7.863], [-12.302, 1.799, -7.866], [-10.751, -0.881, -7.86], [-4.622, 4.426, -7.848], [-9.237, 1.769, -7.812], [-1.544, 2.671, -7.263], [-12.312, 0.007, -7.257], [-0.006, 0.013, -7.25], [-4.622, 2.647, -7.243], [-3.075, -0.002, -7.245], [-6.154, -0.004, -7.23], [-7.687, 2.655, -7.219], [-9.218, -0.011, -7.212], [-10.77, 2.673, -7.21], [-12.312, 0.002, -5.357], [-9.227, -0.006, -5.329], [-10.771, 2.667, -5.329], [-6.154, -0.0, -5.341], [-7.688, 2.661, -5.333], [-3.076, -0.0, -5.351], [-4.617, 2.657, -5.349], [-0.005, 0.006, -5.354], [-1.541, 2.668, -5.362], [-0.004, 1.78, -4.724], [-10.773, -0.886, -4.715], [-12.313, 1.778, -4.72], [-7.689, -0.891, -4.711], [-9.229, 1.775, -4.713], [-4.614, 4.438, -4.722], [-6.151, 1.773, -4.713], [-1.539, 4.442, -4.723], [-3.076, 1.776, -4.723], [0.0, 1.776, -2.831], [-10.768, -0.888, -2.831], [-12.307, 1.776, -2.831], [-7.692, -0.888, -2.831], [-9.23, 1.776, -2.831], [-4.615, 4.441, -2.831], [-6.153, 1.776, -2.831], [-1.538, 4.441, -2.831], [-3.077, 1.776, -2.831], [-1.538, 0.888, -2.204], [-12.307, -1.776, -2.204], [0.0, 3.553, -2.204], [-9.23, -1.776, -2.204], [-10.768, 0.888, -2.204], [-6.153, 3.553, -2.204], [-7.692, 0.888, -2.204], [-3.077, 3.553, -2.204], [-4.615, 0.888, -2.204], [-1.538, 0.888, -0.317], [-12.307, -1.776, -0.317], [0.0, 3.553, -0.317], [-9.23, -1.776, -0.317], [-10.768, 0.888, -0.317], [-6.153, 3.553, -0.317], [-7.692, 0.888, -0.317], [-3.077, 3.553, -0.317], [-4.615, 0.888, -0.317], [-12.307, 0.0, 0.314], [-9.23, 0.0, 0.314], [-10.768, 2.664, 0.314], [-6.153, 0.0, 0.314], [-7.692, 2.664, 0.314], [-3.077, 0.0, 0.314], [-4.615, 2.664, 0.314], [0.0, 0.0, 0.314], [-1.538, 2.664, 0.314], [-12.307, 0.0, 2.206], [-9.23, 0.0, 2.206], [-10.768, 2.664, 2.206], [-6.153, 0.0, 2.206], [-7.692, 2.664, 2.206], [-3.077, 0.0, 2.206], [-4.615, 2.664, 2.206], [0.0, 0.0, 2.206], [-1.538, 2.664, 2.206], [-1.538, 0.888, 2.831], [-12.307, -1.776, 2.831], [0.0, 3.553, 2.831], [-9.23, -1.776, 2.831], [-10.768, 0.888, 2.831], [-6.153, 3.553, 2.831], [-7.692, 0.888, 2.831], [-3.077, 3.553, 2.831], [-4.615, 0.888, 2.831], [-1.525, 0.891, 4.718], [-12.301, -1.786, 4.741], [0.006, 3.545, 4.733], [-9.24, -1.774, 4.729], [-10.778, 0.884, 4.736], [-6.16, 3.558, 4.711], [-7.7, 0.894, 4.713], [-3.07, 3.56, 4.709], [-4.612, 0.893, 4.703], [0.015, 1.767, 5.371], [-10.773, -0.887, 5.379], [-12.313, 1.766, 5.386], [-7.702, -0.88, 5.337], [-9.241, 1.775, 5.351], [-4.616, 4.444, 5.32], [-6.153, 1.778, 5.323], [-1.528, 4.446, 5.344], [-3.069, 1.78, 5.32], [-3.065, 1.781, 7.187], [-4.618, 4.44, 7.191], [-6.149, 1.776, 7.197], [-1.532, 4.451, 7.23], [-7.705, -0.874, 7.224], [-9.244, 1.777, 7.242], [-13.823, -0.901, 7.281], [-10.773, -0.88, 7.298], [-12.324, 1.766, 7.315], [-4.6, 2.665, 7.813], [-3.088, 0.007, 7.814], [-1.53, 2.668, 7.824], [-7.687, 2.667, 7.813], [-6.15, -0.003, 7.823], [-9.228, 0.017, 7.901], [-10.778, 2.663, 7.91], [-0.02, 5.324, 7.951], [-12.308, -0.005, 7.97], [-1.528, 2.676, 9.68], [-3.117, 0.021, 9.682], [-7.661, 2.67, 9.669], [-4.571, 2.646, 9.688], [-6.152, -0.022, 9.707], [-10.771, 2.665, 9.796], [-9.192, 0.028, 9.849], [-0.042, 5.319, 9.921], [-12.299, 0.001, 9.946], [-6.102, 1.748, 10.303], [-4.634, 4.432, 10.346], [-3.025, 1.779, 10.342], [-1.666, 4.395, 10.372], [-7.642, -0.929, 10.37], [-9.181, 1.866, 10.398], [-10.704, -0.904, 10.444], [-0.064, 1.811, 10.464], [-12.287, 1.812, 10.655], [-2.62, 1.955, 12.142], [-7.816, -1.164, 12.179], [-9.236, 0.513, 12.592], [-1.017, 0.265, 12.616], [-12.143, -0.745, 12.613], [-3.685, 3.83, 12.716], [-6.626, 2.388, 12.743], [-1.048, 2.843, 13.481], [-12.107, 1.792, 13.49], [-9.324, 3.26, 13.504], [-6.512, -0.35, 13.633], [-3.785, 1.164, 13.671], [-13.418, -1.743, 14.381], [-10.644, -0.188, 14.375], [-7.911, 1.405, 14.415], [-2.316, 4.626, 14.423], [-5.1, 3.024, 14.45], [-0.355, 4.675, 14.738], [-11.446, -1.735, 14.733], [-5.907, 1.497, 14.838], [-8.67, -0.175, 14.823], [-3.111, 3.039, 14.868], [-12.764, 0.095, 15.674], [-10.008, 1.665, 15.681], [-1.678, 1.156, 15.702], [-7.232, 3.277, 15.724], [-4.45, -0.471, 15.766], [-12.765, 2.703, 16.574], [-10.008, -1.048, 16.588], [-1.67, 3.767, 16.611], [-4.455, 2.163, 16.647], [-7.233, 0.565, 16.628], [-11.338, 0.78, 17.501], [-8.578, 2.377, 17.516], [-0.243, 1.854, 17.517], [-3.002, 0.251, 17.543], [-5.794, 3.98, 17.546], [-9.351, 0.796, 17.88], [-6.563, 2.4, 17.913], [-12.121, -0.793, 17.871], [-1.024, 0.276, 17.896], [-3.775, 3.998, 17.923], [-7.908, -1.11, 18.799], [-5.125, 0.491, 18.824], [-10.682, 2.622, 18.785], [-13.442, 1.031, 18.795], [-2.355, 2.096, 18.821], [-13.439, -1.688, 19.699], [-10.676, -0.095, 19.682], [-2.352, 4.708, 19.72], [-5.12, 3.108, 19.716], [-7.9, 1.504, 19.691], [-12.011, 1.726, 20.598], [-9.243, 3.321, 20.587], [-0.919, 2.797, 20.626], [-3.675, 1.198, 20.637], [-6.459, -0.408, 20.61], [-10.021, 1.744, 20.954], [-7.234, 3.344, 20.97], [-12.794, 0.152, 20.973], [-1.706, 1.222, 21.005], [-4.453, -0.381, 21.004], [-8.578, -0.171, 21.864], [-5.795, 1.437, 21.889], [-11.349, -1.764, 21.869], [-0.273, 4.642, 21.91], [-3.032, 3.05, 21.931]]}, "structure_relaxed_in_r2scan": {"lattice_angstrom": [[0.0, 5.329, 0.0], [-13.845, -2.664, 0.0], [5.936, 2.332, 39.899]], "species": ["Nb", "Nb", "Nb", "Nb", "Nb", "B", "B", "B", "B", "B", "B", "B", "B", "B", "B", "Nb", "Nb", "Nb", "Nb", "Nb", "Nb", "Nb", "Nb", "Nb", "Nb", "B", "Si", "Si", "Si", "Si", "Si", "Si", "Si", "Si", "Si", "C", "C", "C", "C", "C", "C", "C", "C", "C", "Si", "Si", "Si", "Si", "Si", "Si", "Si", "Si", "Si", "C", "C", "C", "C", "C", "C", "C", "C", "C", "Si", "Si", "Si", "Si", "Si", "Si", "Si", "Si", "Si", "C", "C", "C", "C", "C", "C", "C", "C", "C", "Si", "Si", "Si", "Si", "Si", "Si", "Si", "Si", "Si", "C", "C", "C", "C", "C", "C", "C", "C", "C", "Si", "Si", "Si", "Si", "Si", "Si", "Si", "Si", "Si", "C", "C", "C", "C", "C", "C", "C", "C", "C", "Si", "Si", "Si", "Si", "Si", "Si", "Si", "Si", "Si", "C", "C", "C", "C", "C", "C", "C", "C", "C", "Si", "Si", "Si", "Si", "Si", "Si", "Si", "Si", "Si", "C", "C", "C", "C", "C", "C", "C", "C", "C", "Si", "Si", "Si", "Si", "Si", "Si", "Si", "Si", "Si", "C", "C", "C", "C", "C", "C", "C", "C", "C", "Si", "Si", "Si", "Si", "Si", "Si", "Si", "Si", "Si", "C", "C", "C", "C", "C", "C", "C", "C", "C", "Si", "Si", "Si", "Si", "Si", "Si", "Si", "Si", "Si", "C", "C", "Nb", "Nb", "Nb", "Nb", "Nb", "Nb", "Nb", "Nb", "Nb", "Nb", "B", "B", "B", "B", "B", "B", "B", "B", "B", "B", "Nb", "Nb", "Nb", "Nb", "Nb", "Nb", "Nb", "Nb", "Nb", "Nb", "B", "B", "B", "B", "B", "B", "B", "B", "B", "B", "Nb", "Nb", "Nb", "Nb", "Nb", "Nb", "Nb", "Nb", "Nb", "Nb", "B", "B", "B", "B", "B", "B", "B", "B", "B", "B", "Nb", "Nb", "Nb", "Nb", "Nb"], "cartesian_positions_angstrom": [[-0.661, 2.771, -17.118], [-3.44, 1.169, -17.104], [-11.727, 1.711, -17.088], [-6.206, -0.42, -17.064], [-8.973, 3.319, -17.042], [-13.087, -1.814, -16.224], [-2.015, 4.574, -16.206], [-10.316, -0.165, -16.177], [-4.776, 3.008, -16.175], [-7.566, 1.415, -16.121], [-0.02, 4.61, -15.841], [-2.748, 2.999, -15.851], [-5.512, 1.444, -15.806], [-11.064, -1.78, -15.794], [-8.306, -0.155, -15.754], [-12.43, 0.013, -14.99], [-4.069, -0.507, -14.97], [-1.328, 1.081, -14.976], [-6.863, 3.221, -14.833], [-9.651, 1.688, -14.774], [-12.484, 2.604, -14.078], [-6.702, 0.464, -14.065], [-1.343, 3.696, -14.057], [-4.04, 2.15, -14.047], [-9.762, -0.908, -14.014], [-13.838, -0.867, -13.245], [-1.988, 0.714, -12.491], [-5.762, 3.674, -12.413], [-10.934, 0.927, -12.343], [-13.471, 0.912, -12.228], [-3.232, 3.776, -12.204], [-4.694, 0.577, -12.197], [-12.061, -1.247, -12.184], [-8.916, 3.134, -12.158], [-8.18, 0.917, -12.151], [-1.578, 0.904, -10.534], [-6.12, 3.527, -10.455], [-13.803, 0.944, -10.375], [-10.766, 0.94, -10.374], [-12.258, -1.694, -10.361], [-3.082, 3.56, -10.345], [-4.652, 0.847, -10.338], [-9.189, 3.511, -10.321], [-7.763, 0.839, -10.312], [-0.012, 1.809, -9.829], [-6.184, 1.757, -9.795], [-1.534, 4.472, -9.813], [-3.097, 1.769, -9.798], [-7.658, -0.925, -9.75], [-12.28, 1.836, -9.748], [-10.721, -0.846, -9.737], [-4.624, 4.415, -9.709], [-9.244, 1.767, -9.669], [-0.014, 1.784, -7.917], [-1.534, 4.458, -7.906], [-6.166, 1.77, -7.886], [-3.079, 1.771, -7.897], [-7.677, -0.906, -7.857], [-12.301, 1.805, -7.866], [-10.75, -0.875, -7.855], [-4.62, 4.429, -7.843], [-9.239, 1.771, -7.809], [-1.544, 2.674, -7.268], [-12.311, 0.012, -7.26], [-0.006, 0.016, -7.253], [-4.62, 2.65, -7.243], [-3.073, 0.0, -7.249], [-6.154, -0.003, -7.229], [-7.687, 2.657, -7.218], [-9.216, -0.006, -7.211], [-10.769, 2.676, -7.211], [-12.311, 0.004, -5.358], [-9.225, -0.005, -5.328], [-10.771, 2.669, -5.329], [-6.153, 0.0, -5.339], [-7.688, 2.662, -5.331], [-3.075, 0.001, -5.352], [-4.615, 2.657, -5.348], [-0.003, 0.008, -5.355], [-1.54, 2.671, -5.363], [-0.003, 1.782, -4.726], [-10.772, -0.885, -4.715], [-12.312, 1.78, -4.721], [-7.688, -0.891, -4.71], [-9.229, 1.776, -4.712], [-4.613, 4.438, -4.722], [-6.151, 1.773, -4.713], [-1.538, 4.444, -4.724], [-3.075, 1.776, -4.724], [0.0, 1.776, -2.831], [-10.768, -0.888, -2.831], [-12.307, 1.776, -2.831], [-7.692, -0.888, -2.831], [-9.23, 1.776, -2.831], [-4.615, 4.441, -2.831], [-6.153, 1.776, -2.831], [-1.538, 4.441, -2.831], [-3.077, 1.776, -2.831], [-1.538, 0.888, -2.204], [-12.307, -1.776, -2.204], [0.0, 3.553, -2.204], [-9.23, -1.776, -2.204], [-10.768, 0.888, -2.204], [-6.153, 3.553, -2.204], [-7.692, 0.888, -2.204], [-3.077, 3.553, -2.204], [-4.615, 0.888, -2.204], [-1.538, 0.888, -0.317], [-12.307, -1.776, -0.317], [0.0, 3.553, -0.317], [-9.23, -1.776, -0.317], [-10.768, 0.888, -0.317], [-6.153, 3.553, -0.317], [-7.692, 0.888, -0.317], [-3.077, 3.553, -0.317], [-4.615, 0.888, -0.317], [-12.307, 0.0, 0.314], [-9.23, 0.0, 0.314], [-10.768, 2.664, 0.314], [-6.153, 0.0, 0.314], [-7.692, 2.664, 0.314], [-3.077, 0.0, 0.314], [-4.615, 2.664, 0.314], [0.0, 0.0, 0.314], [-1.538, 2.664, 0.314], [-12.307, 0.0, 2.206], [-9.23, 0.0, 2.206], [-10.768, 2.664, 2.206], [-6.153, 0.0, 2.206], [-7.692, 2.664, 2.206], [-3.077, 0.0, 2.206], [-4.615, 2.664, 2.206], [0.0, 0.0, 2.206], [-1.538, 2.664, 2.206], [-1.538, 0.888, 2.831], [-12.307, -1.776, 2.831], [0.0, 3.553, 2.831], [-9.23, -1.776, 2.831], [-10.768, 0.888, 2.831], [-6.153, 3.553, 2.831], [-7.692, 0.888, 2.831], [-3.077, 3.553, 2.831], [-4.615, 0.888, 2.831], [-1.523, 0.894, 4.712], [-12.299, -1.784, 4.738], [0.01, 3.548, 4.731], [-9.235, -1.772, 4.725], [-10.773, 0.888, 4.735], [-6.156, 3.559, 4.707], [-7.695, 0.895, 4.713], [-3.068, 3.563, 4.705], [-4.611, 0.895, 4.701], [0.016, 1.77, 5.364], [-10.769, -0.885, 5.373], [-12.308, 1.77, 5.384], [-7.694, -0.88, 5.337], [-9.234, 1.78, 5.35], [-4.614, 4.448, 5.32], [-6.149, 1.781, 5.327], [-1.527, 4.45, 5.337], [-3.068, 1.785, 5.315], [-3.059, 1.791, 7.176], [-4.613, 4.451, 7.188], [-6.14, 1.782, 7.202], [-1.527, 4.455, 7.218], [-7.693, -0.876, 7.221], [-9.234, 1.785, 7.239], [-13.822, -0.898, 7.272], [-10.766, -0.879, 7.287], [-12.312, 1.77, 7.316], [-4.59, 2.676, 7.813], [-3.081, 0.02, 7.803], [-1.527, 2.677, 7.819], [-7.675, 2.669, 7.829], [-6.144, 0.004, 7.837], [-9.215, 0.02, 7.879], [-10.765, 2.668, 7.918], [-0.015, 5.324, 7.936], [-12.302, -0.007, 7.954], [-1.518, 2.687, 9.674], [-3.099, 0.044, 9.66], [-7.648, 2.679, 9.695], [-4.554, 2.671, 9.684], [-6.143, -0.005, 9.723], [-10.752, 2.679, 9.814], [-9.184, 0.037, 9.802], [-0.024, 5.317, 9.91], [-12.295, 0.002, 9.932], [-6.064, 1.77, 10.335], [-4.608, 4.463, 10.361], [-3.019, 1.793, 10.329], [-1.666, 4.408, 10.374], [-7.644, -0.91, 10.365], [-9.172, 1.864, 10.417], [-10.679, -0.883, 10.426], [-0.066, 1.809, 10.431], [-12.266, 1.805, 10.677], [-2.592, 1.914, 12.147], [-7.868, -1.15, 12.2], [-9.256, 0.515, 12.667], [-1.029, 0.263, 12.65], [-12.171, -0.729, 12.59], [-3.708, 3.762, 12.734], [-6.729, 2.375, 12.75], [-1.065, 2.82, 13.497], [-12.144, 1.771, 13.525], [-9.36, 3.266, 13.546], [-6.552, -0.373, 13.651], [-3.81, 1.14, 13.668], [-13.441, -1.745, 14.406], [-10.712, -0.19, 14.385], [-7.965, 1.392, 14.455], [-2.349, 4.611, 14.423], [-5.154, 3.005, 14.448], [-0.362, 4.659, 14.768], [-11.487, -1.736, 14.747], [-5.92, 1.482, 14.853], [-8.686, -0.186, 14.862], [-3.117, 3.013, 14.89], [-12.786, 0.078, 15.703], [-10.03, 1.642, 15.706], [-1.698, 1.125, 15.714], [-7.254, 3.255, 15.757], [-4.466, -0.499, 15.769], [-12.795, 2.695, 16.593], [-10.044, -1.054, 16.604], [-1.693, 3.758, 16.623], [-4.476, 2.148, 16.662], [-7.263, 0.556, 16.641], [-11.371, 0.764, 17.523], [-8.616, 2.363, 17.535], [-0.272, 1.838, 17.532], [-3.023, 0.232, 17.557], [-5.824, 3.963, 17.559], [-9.355, 0.784, 17.903], [-6.552, 2.386, 17.932], [-12.126, -0.806, 17.897], [-1.022, 0.263, 17.913], [-3.765, 3.982, 17.935], [-7.916, -1.132, 18.827], [-5.128, 0.465, 18.843], [-10.694, 2.599, 18.812], [-13.454, 1.008, 18.82], [-2.364, 2.076, 18.837], [-13.451, -1.7, 19.713], [-10.692, -0.103, 19.696], [-2.36, 4.698, 19.732], [-5.128, 3.099, 19.721], [-7.913, 1.498, 19.704], [-12.04, 1.712, 20.618], [-9.273, 3.306, 20.607], [-0.94, 2.781, 20.644], [-3.689, 1.184, 20.649], [-6.482, -0.42, 20.624], [-10.007, 1.73, 20.982], [-7.219, 3.333, 20.989], [-12.792, 0.141, 20.996], [-1.702, 1.21, 21.022], [-4.437, -0.394, 21.017], [-8.577, -0.194, 21.887], [-5.787, 1.416, 21.908], [-11.349, -1.789, 21.898], [-0.268, 4.62, 21.937], [-3.028, 3.03, 21.944]]}}, {"contact_face": "(111)", "contact_strains_percent": [-1.7, -5.9], "area_angstrom2": 57.4, "formula": "C64B35Nb36Si63", "electron_barrier_eV": 1.03, "hole_barrier_eV": 1.88, "interface_energy_J_per_m2": 3.15, "rough_electron_barrier_at_the_opposite_face_eV": 1.05, "k_mesh": [6, 4, 1], "largest_force_eV_per_angstrom": 0.06, "relaxation_settled": true, "thickest_mixed_layer_angstrom": 0.0, "contact_atoms": 71, "contact_atoms_over_3.6_angstrom_from_the_semiconductors": 45, "structure_from_the_learned_potential": {"lattice_angstrom": [[0.0, 5.329, 0.0], [-10.768, -2.664, 0.0], [-1.296, 0.336, 36.551]], "species": ["B", "B", "B", "Nb", "Nb", "Nb", "Nb", "Nb", "Nb", "B", "B", "B", "B", "B", "B", "Nb", "Nb", "Nb", "Nb", "Nb", "Nb", "B", "B", "C", "C", "C", "C", "C", "C", "C", "Si", "Si", "Si", "Si", "Si", "Si", "Si", "C", "C", "C", "C", "C", "C", "C", "Si", "Si", "Si", "Si", "Si", "Si", "Si", "C", "C", "C", "C", "C", "C", "C", "Si", "Si", "Si", "Si", "Si", "Si", "Si", "C", "C", "C", "C", "C", "C", "C", "Si", "Si", "Si", "Si", "Si", "Si", "Si", "C", "C", "C", "C", "C", "C", "C", "Si", "Si", "Si", "Si", "Si", "Si", "Si", "C", "C", "C", "C", "C", "C", "C", "Si", "Si", "Si", "Si", "Si", "Si", "Si", "C", "C", "C", "C", "C", "C", "C", "Si", "Si", "Si", "Si", "Si", "Si", "Si", "C", "C", "C", "C", "C", "C", "C", "Si", "Si", "Si", "Si", "Si", "Si", "Si", "C", "C", "C", "C", "C", "C", "C", "Si", "Si", "Si", "Si", "Si", "Si", "Si", "C", "B", "Nb", "B", "B", "Nb", "Nb", "Nb", "Nb", "Nb", "B", "B", "B", "B", "B", "B", "Nb", "Nb", "Nb", "Nb", "Nb", "Nb", "B", "B", "B", "B", "B", "B", "Nb", "Nb", "Nb", "Nb", "Nb", "Nb", "B", "B", "B", "B", "B", "B", "Nb", "Nb", "Nb", "Nb", "Nb", "Nb", "B", "B", "B"], "cartesian_positions_angstrom": [[-1.679, 4.601, -15.076], [-5.285, 1.911, -15.075], [-8.872, -0.74, -15.034], [-3.919, 3.807, -14.932], [-0.317, 1.139, -14.865], [-7.5, 1.119, -14.857], [-3.156, 1.096, -14.429], [-6.746, -1.592, -14.411], [-10.344, 1.092, -14.378], [-1.781, 2.99, -14.274], [-5.349, 0.292, -14.235], [-8.968, 2.981, -14.191], [-3.067, 2.906, -13.064], [-6.632, 0.179, -12.883], [-10.285, -2.459, -12.849], [-5.225, 1.983, -12.598], [-1.802, 4.767, -12.592], [-8.891, -0.595, -12.498], [-1.063, 2.122, -12.209], [-4.541, -0.713, -12.221], [-8.117, 2.081, -12.144], [-6.657, -1.401, -12.08], [-10.376, 1.279, -11.993], [-6.124, 3.538, -10.534], [-4.642, 0.884, -10.471], [-1.523, 0.843, -10.444], [-3.057, 3.632, -10.433], [-0.028, 3.524, -10.407], [-9.141, -1.849, -10.352], [-7.782, 0.815, -10.316], [-3.089, 1.784, -9.873], [-6.186, 1.706, -9.806], [-10.699, -0.976, -9.766], [-7.68, -0.921, -9.73], [-1.546, 4.451, -9.729], [-9.264, 1.719, -9.69], [-4.58, -0.864, -9.695], [-3.079, 1.786, -7.937], [-6.158, 1.783, -7.903], [-10.764, -0.894, -7.879], [-1.537, 4.446, -7.857], [-7.671, -0.901, -7.846], [-4.623, -0.881, -7.849], [-9.249, 1.77, -7.821], [-1.545, 2.661, -7.257], [-4.612, 2.656, -7.256], [-3.072, 0.02, -7.246], [-7.692, 2.658, -7.226], [-9.225, -0.013, -7.222], [-6.16, 0.01, -7.226], [-0.006, 0.0, -7.212], [-9.232, -0.007, -5.337], [-6.154, 0.005, -5.341], [-7.689, 2.66, -5.339], [-3.078, 0.006, -5.354], [-4.615, 2.662, -5.359], [-0.004, 0.002, -5.331], [-1.542, 2.662, -5.358], [-0.004, 1.776, -4.714], [-7.691, -0.89, -4.714], [-9.23, 1.774, -4.714], [-4.614, -0.888, -4.723], [-6.151, 1.778, -4.714], [-1.542, 4.439, -4.72], [-3.077, 1.778, -4.72], [0.0, 1.776, -2.831], [-7.692, -0.888, -2.831], [-9.23, 1.776, -2.831], [-4.615, -0.888, -2.831], [-6.153, 1.776, -2.831], [-1.538, 4.441, -2.831], [-3.077, 1.776, -2.831], [-1.538, 0.888, -2.204], [-9.23, -1.776, -2.204], [0.0, 3.553, -2.204], [-6.153, 3.553, -2.204], [-7.692, 0.888, -2.204], [-3.077, 3.553, -2.204], [-4.615, 0.888, -2.204], [-1.538, 0.888, -0.317], [-9.23, -1.776, -0.317], [0.0, 3.553, -0.317], [-6.153, 3.553, -0.317], [-7.692, 0.888, -0.317], [-3.077, 3.553, -0.317], [-4.615, 0.888, -0.317], [-9.23, 0.0, 0.314], [-6.153, 0.0, 0.314], [-7.692, 2.664, 0.314], [-3.077, 0.0, 0.314], [-4.615, 2.664, 0.314], [0.0, 0.0, 0.314], [-1.538, 2.664, 0.314], [-9.23, 0.0, 2.206], [-6.153, 0.0, 2.206], [-7.692, 2.664, 2.206], [-3.077, 0.0, 2.206], [-4.615, 2.664, 2.206], [0.0, 0.0, 2.206], [-1.538, 2.664, 2.206], [-1.538, 0.888, 2.831], [-9.23, -1.776, 2.831], [0.0, 3.553, 2.831], [-6.153, 3.553, 2.831], [-7.692, 0.888, 2.831], [-3.077, 3.553, 2.831], [-4.615, 0.888, 2.831], [-1.538, 0.888, 4.721], [-9.23, -1.775, 4.719], [-0.0, 3.55, 4.724], [-6.152, 3.553, 4.722], [-7.695, 0.891, 4.722], [-3.075, 3.556, 4.729], [-4.615, 0.888, 4.722], [-0.0, 1.77, 5.346], [-7.69, -0.887, 5.34], [-9.236, 1.78, 5.346], [-4.617, -0.885, 5.354], [-6.154, 1.775, 5.343], [-1.532, 4.443, 5.35], [-3.076, 1.777, 5.343], [-3.072, 1.78, 7.231], [-7.694, -0.888, 7.227], [-6.158, 1.774, 7.234], [-9.24, 1.783, 7.24], [-10.769, -0.898, 7.242], [-1.523, 4.447, 7.251], [-4.62, -0.88, 7.26], [-9.231, 0.002, 7.841], [-7.697, 2.665, 7.85], [-4.617, 2.656, 7.853], [-3.059, 0.007, 7.86], [-1.533, 2.667, 7.857], [-6.18, 0.008, 7.879], [-10.761, 2.671, 7.912], [-9.232, -0.009, 9.716], [-7.705, 2.644, 9.734], [-1.522, 2.651, 9.746], [-3.051, -0.004, 9.756], [-4.617, 2.663, 9.753], [-6.203, 0.003, 9.81], [-10.759, 2.663, 9.88], [-4.619, -0.866, 10.291], [-3.059, 1.766, 10.404], [-10.75, -0.828, 10.413], [-9.188, 1.726, 10.425], [-6.171, 1.818, 10.428], [-7.771, -0.956, 10.429], [-1.536, 4.384, 10.469], [-4.587, -0.553, 12.087], [-8.15, -1.504, 12.495], [-10.39, -2.386, 12.504], [-1.112, 3.803, 12.532], [-4.583, 1.051, 12.609], [-6.723, 0.31, 12.684], [-3.235, 2.987, 12.8], [-9.64, 0.293, 12.991], [-2.498, 0.307, 13.136], [-6.008, 2.938, 13.136], [-8.248, 2.172, 13.218], [-1.114, 2.165, 13.251], [-4.692, -0.539, 13.617], [-9.574, 2.057, 14.643], [-2.389, 2.045, 14.755], [-6.016, -0.621, 14.783], [-8.208, -1.399, 14.868], [-1.002, 3.937, 14.887], [-4.615, 1.268, 14.986], [-0.256, 1.238, 15.332], [-7.468, 1.235, 15.352], [-3.84, 3.874, 15.456], [-9.66, 0.439, 15.498], [-2.467, 0.434, 15.573], [-6.096, 3.091, 15.596], [-7.389, 3.002, 16.967], [-3.785, 0.34, 17.007], [-0.192, 3.005, 16.959], [-6.014, -0.452, 17.172], [-2.396, 2.214, 17.17], [-9.596, 2.213, 17.129], [-8.849, -0.479, 17.623], [-5.263, 2.182, 17.657], [-1.652, 4.85, 17.64], [-7.478, 1.388, 17.816], [-3.878, 4.056, 17.851], [-0.277, 1.39, 17.814], [-8.779, 1.3, 19.22], [-5.182, 3.962, 19.218], [-1.582, 1.303, 19.231], [-7.405, 3.169, 19.406], [-3.798, 0.514, 19.413], [-0.212, 3.174, 19.414], [-10.234, -2.186, 19.904], [-6.659, 0.476, 19.885], [-3.048, 3.148, 19.888], [-8.866, -0.315, 20.076], [-5.272, 2.342, 20.076], [-1.673, -0.308, 20.082]]}, "structure_relaxed_in_r2scan": {"lattice_angstrom": [[0.0, 5.329, 0.0], [-10.768, -2.664, 0.0], [-1.321, 0.499, 36.594]], "species": ["B", "B", "B", "Nb", "Nb", "Nb", "Nb", "Nb", "Nb", "B", "B", "B", "B", "B", "B", "Nb", "Nb", "Nb", "Nb", "Nb", "Nb", "B", "B", "C", "C", "C", "C", "C", "C", "C", "Si", "Si", "Si", "Si", "Si", "Si", "Si", "C", "C", "C", "C", "C", "C", "C", "Si", "Si", "Si", "Si", "Si", "Si", "Si", "C", "C", "C", "C", "C", "C", "C", "Si", "Si", "Si", "Si", "Si", "Si", "Si", "C", "C", "C", "C", "C", "C", "C", "Si", "Si", "Si", "Si", "Si", "Si", "Si", "C", "C", "C", "C", "C", "C", "C", "Si", "Si", "Si", "Si", "Si", "Si", "Si", "C", "C", "C", "C", "C", "C", "C", "Si", "Si", "Si", "Si", "Si", "Si", "Si", "C", "C", "C", "C", "C", "C", "C", "Si", "Si", "Si", "Si", "Si", "Si", "Si", "C", "C", "C", "C", "C", "C", "C", "Si", "Si", "Si", "Si", "Si", "Si", "Si", "C", "C", "C", "C", "C", "C", "C", "Si", "Si", "Si", "Si", "Si", "Si", "Si", "C", "B", "Nb", "B", "B", "Nb", "Nb", "Nb", "Nb", "Nb", "B", "B", "B", "B", "B", "B", "Nb", "Nb", "Nb", "Nb", "Nb", "Nb", "B", "B", "B", "B", "B", "B", "Nb", "Nb", "Nb", "Nb", "Nb", "Nb", "B", "B", "B", "B", "B", "B", "Nb", "Nb", "Nb", "Nb", "Nb", "Nb", "B", "B", "B"], "cartesian_positions_angstrom": [[-1.647, 4.474, -15.129], [-5.252, 1.784, -15.118], [-8.84, -0.873, -15.093], [-3.881, 3.674, -14.967], [-0.286, 1.012, -14.906], [-7.468, 0.996, -14.913], [-3.121, 0.975, -14.466], [-6.713, -1.712, -14.456], [-10.311, 0.972, -14.449], [-1.749, 2.88, -14.318], [-5.317, 0.172, -14.279], [-8.931, 2.857, -14.258], [-3.02, 2.788, -13.085], [-6.609, 0.059, -12.926], [-10.245, -2.594, -12.923], [-5.162, 1.853, -12.66], [-1.745, 4.65, -12.578], [-8.834, -0.732, -12.598], [-0.988, 1.992, -12.277], [-4.509, -0.823, -12.241], [-8.062, 1.937, -12.195], [-6.612, -1.523, -12.09], [-10.332, 1.137, -12.05], [-6.141, 3.563, -10.495], [-4.633, 0.898, -10.479], [-1.521, 0.861, -10.44], [-3.064, 3.644, -10.399], [-0.022, 3.548, -10.432], [-9.158, -1.804, -10.38], [-7.759, 0.863, -10.283], [-3.086, 1.807, -9.885], [-6.168, 1.741, -9.802], [-10.708, -0.943, -9.764], [-7.683, -0.89, -9.737], [-1.552, 4.468, -9.735], [-9.257, 1.762, -9.7], [-4.584, -0.83, -9.706], [-3.08, 1.792, -7.93], [-6.156, 1.793, -7.891], [-10.768, -0.88, -7.875], [-1.533, 4.454, -7.856], [-7.682, -0.886, -7.846], [-4.632, -0.873, -7.854], [-9.254, 1.789, -7.827], [-1.548, 2.671, -7.258], [-4.612, 2.665, -7.257], [-3.075, 0.026, -7.253], [-7.692, 2.672, -7.231], [-9.23, 0.004, -7.228], [-6.166, 0.019, -7.228], [-0.009, 0.012, -7.213], [-9.234, 0.002, -5.338], [-6.154, 0.011, -5.339], [-7.691, 2.666, -5.339], [-3.08, 0.011, -5.355], [-4.614, 2.67, -5.356], [-0.005, 0.009, -5.33], [-1.542, 2.669, -5.355], [-0.006, 1.783, -4.715], [-7.693, -0.884, -4.717], [-9.232, 1.78, -4.716], [-4.615, -0.882, -4.724], [-6.152, 1.783, -4.717], [-1.544, 4.445, -4.722], [-3.078, 1.783, -4.722], [0.0, 1.776, -2.831], [-7.692, -0.888, -2.831], [-9.23, 1.776, -2.831], [-4.615, -0.888, -2.831], [-6.153, 1.776, -2.831], [-1.538, 4.441, -2.831], [-3.077, 1.776, -2.831], [-1.538, 0.888, -2.204], [-9.23, -1.776, -2.204], [0.0, 3.553, -2.204], [-6.153, 3.553, -2.204], [-7.692, 0.888, -2.204], [-3.077, 3.553, -2.204], [-4.615, 0.888, -2.204], [-1.538, 0.888, -0.317], [-9.23, -1.776, -0.317], [0.0, 3.553, -0.317], [-6.153, 3.553, -0.317], [-7.692, 0.888, -0.317], [-3.077, 3.553, -0.317], [-4.615, 0.888, -0.317], [-9.23, 0.0, 0.314], [-6.153, 0.0, 0.314], [-7.692, 2.664, 0.314], [-3.077, 0.0, 0.314], [-4.615, 2.664, 0.314], [0.0, 0.0, 0.314], [-1.538, 2.664, 0.314], [-9.23, 0.0, 2.206], [-6.153, 0.0, 2.206], [-7.692, 2.664, 2.206], [-3.077, 0.0, 2.206], [-4.615, 2.664, 2.206], [0.0, 0.0, 2.206], [-1.538, 2.664, 2.206], [-1.538, 0.888, 2.831], [-9.23, -1.776, 2.831], [0.0, 3.553, 2.831], [-6.153, 3.553, 2.831], [-7.692, 0.888, 2.831], [-3.077, 3.553, 2.831], [-4.615, 0.888, 2.831], [-1.538, 0.884, 4.718], [-9.229, -1.779, 4.713], [-0.0, 3.546, 4.72], [-6.148, 3.55, 4.719], [-7.692, 0.887, 4.718], [-3.074, 3.552, 4.727], [-4.613, 0.887, 4.721], [0.001, 1.766, 5.342], [-7.688, -0.893, 5.336], [-9.234, 1.776, 5.341], [-4.612, -0.886, 5.355], [-6.152, 1.773, 5.344], [-1.531, 4.44, 5.352], [-3.074, 1.774, 5.349], [-3.069, 1.774, 7.239], [-7.69, -0.9, 7.215], [-6.155, 1.771, 7.232], [-9.237, 1.774, 7.228], [-10.765, -0.906, 7.23], [-1.522, 4.438, 7.249], [-4.611, -0.884, 7.256], [-9.226, -0.008, 7.829], [-7.7, 2.654, 7.857], [-4.615, 2.656, 7.864], [-3.05, 0.001, 7.877], [-1.523, 2.658, 7.866], [-6.177, -0.0, 7.865], [-10.759, 2.66, 7.901], [-9.217, -0.026, 9.689], [-7.716, 2.631, 9.736], [-1.51, 2.645, 9.745], [-3.041, -0.006, 9.778], [-4.618, 2.663, 9.763], [-6.198, -0.007, 9.778], [-10.756, 2.649, 9.855], [-4.62, -0.866, 10.303], [-3.053, 1.782, 10.422], [-10.73, -0.839, 10.402], [-9.2, 1.698, 10.429], [-6.18, 1.808, 10.427], [-7.766, -0.962, 10.422], [-1.526, 4.375, 10.486], [-4.618, -0.533, 12.098], [-8.178, -1.485, 12.492], [-10.423, -2.37, 12.574], [-1.149, 3.819, 12.541], [-4.617, 1.055, 12.608], [-6.783, 0.315, 12.729], [-3.268, 2.995, 12.812], [-9.703, 0.305, 12.977], [-2.536, 0.32, 13.157], [-6.057, 2.944, 13.146], [-8.282, 2.185, 13.232], [-1.149, 2.178, 13.245], [-4.738, -0.521, 13.622], [-9.594, 2.068, 14.655], [-2.418, 2.058, 14.77], [-6.041, -0.608, 14.805], [-8.23, -1.388, 14.884], [-1.024, 3.952, 14.891], [-4.63, 1.277, 14.991], [-0.278, 1.255, 15.334], [-7.485, 1.254, 15.355], [-3.87, 3.896, 15.452], [-9.679, 0.461, 15.493], [-2.482, 0.455, 15.58], [-6.117, 3.11, 15.598], [-7.403, 3.024, 16.976], [-3.8, 0.36, 17.01], [-0.21, 3.024, 16.963], [-6.02, -0.427, 17.18], [-2.408, 2.232, 17.172], [-9.609, 2.23, 17.126], [-8.862, -0.449, 17.621], [-5.27, 2.209, 17.658], [-1.666, 4.872, 17.636], [-7.487, 1.416, 17.812], [-3.89, 4.086, 17.849], [-0.287, 1.418, 17.804], [-8.784, 1.325, 19.226], [-5.186, 3.99, 19.223], [-1.589, 1.33, 19.23], [-7.405, 3.2, 19.408], [-3.802, 0.544, 19.414], [-0.216, 3.2, 19.41], [-10.239, -2.151, 19.898], [-6.657, 0.515, 19.89], [-3.061, 3.178, 19.891], [-8.86, -0.28, 20.072], [-5.274, 2.384, 20.073], [-1.677, -0.273, 20.071]]}}], "notes_on_the_results": {"notes": ["the search could add or remove atoms at the chemical potentials given, as if from a reservoir, and the interface energy includes what that gained; had the two crystals been their only source, with pure elements left over, the same cells would give 3.60 J/m², or less if those elements reacted in turn"]}, "run_times": ["structure search with the learned potential PET-MAD, 4 runs (198 to 264 atoms): 789 to 1,332 s each on 16 vCPUs (AMD EPYC).", "r²SCAN relaxation in our DFT code, 4 runs (198 to 264 atoms): 188 to 473 s each on 16 vCPUs (AMD EPYC).", "r²SCAN single point in our DFT code (240 atoms): 1,697 s on 16 vCPUs (AMD EPYC).", "r²SCAN single point in our DFT code, 3 runs (198 to 264 atoms): 152 to 232 s each on 16 vCPUs (AMD EPYC)."]}